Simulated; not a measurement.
{"formula": "Ni2RhPt6", "space_group": "C2/m", "property": "orbital make-up of the electronic states", "method": {"name": "r²SCAN, with Löwdin's projections of the states", "program": "our DFT code", "known_error": "In our tests on 61 crystals, our DFT code and VASP agreed within 0.05 eV on a centre and 1 point on a share nine times in ten, but another choice of orbitals often changes a share by 10 to 60% of itself, and typically moves a centre by 0.1 eV, or by 0.3 for an early metal's d and 0.7 for a metal's p."}, "notes": ["Our DFT code projects the states on free atoms' orbitals, made orthogonal by Löwdin's method, and our own script averages over energy, so counts and shares are approximate.", "A shell's centre is the mean energy of the middle 80% of its filled states, over all its element's atoms, and its marks are the means around their 10% and 90% points. Its count includes its share of the bonds, so a formally empty shell has one too.", "Energies are from the Fermi level, and states are counted down to −12 eV. A shell may have gaps between its marks, so its centre is a mean and needn't be a level. Weight in a distant band can pull a mark far out, and the centre too.", "Densities of states are of both spins, and are converged to about 5%, except beside narrow peaks and in dips. Those at the Fermi level are averaged over about 0.1 eV, so beside a steep edge they take in its tail.", "The rest of the states lies in shells that aren't named, such as most elements' outer s, or in no orbital, as between the atoms. Most metals' empty p shells aren't projected on, so their neighbours' counts and shares take in part of that weight.", "These states are calculated without spin–orbit coupling, which would split Pt 5d.", "The remaining notes are on the crystal's structure and ground state.", "r²SCAN can give a metal moments that are too large, or that the real one lacks, and can choose the wrong order."], "values": {"filled_shells": {"Ni 3d": {"electrons_per_atom": 8.6, "centre_eV": -2.63, "lower_mark_eV": -4.7, "upper_mark_eV": -1.0}, "Rh 4d": {"electrons_per_atom": 8.3, "centre_eV": -2.61, "lower_mark_eV": -5.5, "upper_mark_eV": -0.4}, "Pt 5d": {"electrons_per_atom": 8.9, "centre_eV": -3.6, "lower_mark_eV": -6.2, "upper_mark_eV": -1.0}}, "states_at_the_fermi_level_per_eV_per_atom": 0.72, "mean_states_per_eV_per_atom_in_ranges_from_the_fermi_level": {"−1.5 to 0 eV": 1.22, "−0.3 to 0 eV": 0.86, "0 to 0.3 eV": 0.76, "0 to 1.5 eV": 0.66}, "shares_at_the_fermi_level_percent": {"Pt 5d": 62, "Rh 4d": 19, "Ni 3d": 10, "the rest": 9}, "states_at_the_fermi_level_per_eV_per_atom_of_its_element": {"Ni 3d": 0.32, "Rh 4d": 1.26, "Pt 5d": 0.67}}, "structure": {"cell": {"a": 14.108, "b": 2.736, "c": 8.198, "beta": 124.97}, "sites": [["Ni", "4i", 0.336, 0, 0.6688], ["Rh", "2a", 0, 0, 0], ["Pt", "4i", 0.005, 0, 0.333], ["Pt", "4i", 0.3247, 0, 0.3418], ["Pt", "4i", 0.3357, 0, 0.9965]], "relaxed_in": "r²SCAN", "starting_structure": "a calculated one from the Alexandria database"}, "ground_state": {"method": "r²SCAN", "program": "our DFT code", "energy_above_hull_meV_per_atom": 11, "magnetic_order": "antiferromagnetic"}, "notes_on_the_results": {"notes": ["Within 1.5 eV of the Fermi level the density of states, per eV and atom and averaged over about 0.1 eV, is highest (1.59) at −1.45 eV. Within 1.5 eV of the Fermi level it is lowest (0.29) at the upper end of that range."]}, "run_times": {"this_property": ["Our DFT code, r²SCAN single point with density of states (18 atoms, 13×13×13 k-mesh, 24×24×24 k-mesh for the density of states, spin-polarised): 15 min on 32 vCPUs (AMD EPYC)."]}}